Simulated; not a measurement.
{"material": "amorphous Zr₀.₈Sr₀.₂O₁.₈ on GaN", "family": "amorphous insulators on GaN and silicon carbide", "design": {"channel": "GaN", "host": "Zr", "guest": "Sr", "share": 0.2, "nitrogen": 0}, "what": "one cell of amorphous Zr₀.₈Sr₀.₂O₁.₈", "formula": "Sr7Zr28O63", "method": "Quenched from the melt with the learned potential PET-MAD, which also gave the vibrations, and relaxed with its cell in r²SCAN (our DFT code). The gap with vibrations is from one snapshot, so its difference from the gap at rest is noisy. A gap is at Γ. It passes over one filled level for every 20 anions, and up to as many empty ones that are spread over fewer than ten atoms. The optical permittivity is from r²SCAN in VASP.", "check_against_measurements": {"summary": "Barriers for holes were compared with 18 photoemission values from three groups, mostly of simple oxides on GaN. A change of insulator within one group's values was 0.63 eV off, against 1.03 eV for predicting no change, but among the metal oxides alone it was hardly better than predicting no change. Barriers for electrons failed the same check (1.6 eV off, no better than no change), and oxynitrides, the interface's own dipole and the other properties are unchecked.", "properties": {"barrier for holes": {"bar": "missed, with an error in a change of 0.63 eV, where 0.5 was allowed and predicting no change gives 1.03", "least_change_taken_as_resolved": "0.65 eV"}}, "failed": {"barrier for electrons": "an error in a change of 1.63 eV, against a bar of 0.50 and 1.60 for predicting no change"}}, "known_limit": "Against 12 measured cases on GaN and SiC, ten of this method's conduction edges were within about 0.8 eV, as often high as low. MgO's was about 3 eV too low, and that of an oxide of Al and Ti 1.5 eV too high. So a change in the barrier for electrons between insulators was no better than predicting none.", "caveats": ["By our own rule, a cell is partly crystallised if its cations' strongest Bragg peak is over half a perfect crystal's. Glassy ones have 0.15 to 0.4 of it, and some lie between.", "The hybrid's gaps of these glasses can miss those of real films by about 2 eV either way. Silica's is 9.9 eV against a measured 8.9 (Afanas'ev and Stesmans, 2000), and MgO's barriers on GaN are 2.3 eV for holes and 0.1 for electrons, against a measured 1.2 and 2.8 (Supardan and colleagues, 2019)."], "quench_ps": 13.8, "partly_crystallised": false, "density_g_cm3": 4.934, "optical_permittivity_zz": 3.968, "gap_ev": {"r2scan": 4.362, "hse06": 5.442, "dielectric_dependent_pbe0": 6.226, "dielectric_dependent_pbe0_with_vibrations": 5.8}, "cations": {"Sr": {"anions_around": 7.0, "median_bond_angstrom": 2.635}, "Zr": {"anions_around": 6.286, "median_bond_angstrom": 2.121}}, "largest_force_left_ev_angstrom": 0.065, "structure_from_learned_potential": {"lattice_angstrom": [[11.334, 0.0, 0.0], [0.0, 11.334, 0.0], [0.0, 0.0, 11.334]], "sites_fractional": [["O", 0.689, 0.7531, 0.4881], ["Zr", 0.1411, 0.8832, 0.527], ["Sr", 0.2618, 0.5572, 0.9194], ["O", 0.7039, 0.0006, 0.5922], ["Zr", 0.6047, 0.088, 0.2829], ["Zr", 0.6614, 0.8196, 0.1721], ["O", 0.9997, 0.5597, 0.0978], ["O", 0.2738, 0.4755, 0.7171], ["Zr", 0.7396, 0.3071, 0.0921], ["O", 0.4244, 0.1064, 0.3061], ["O", 0.9572, 0.906, 0.0912], ["O", 0.4328, 0.2761, 0.5772], ["O", 0.8973, 0.3748, 0.021], ["O", 0.7267, 0.2856, 0.8944], ["Zr", 0.9535, 0.5209, 0.9237], ["Zr", 0.2959, 0.1229, 0.9633], ["O", 0.6144, 0.1699, 0.0399], ["O", 0.5187, 0.567, 0.6039], ["O", 0.1966, 0.984, 0.3569], ["Sr", 0.2387, 0.6428, 0.3234], ["O", 0.3586, 0.1974, 0.7969], ["Zr", 0.9975, 0.2342, 0.9443], ["O", 0.595, 0.1808, 0.4355], ["O", 0.3954, 0.9793, 0.9297], ["O", 0.8078, 0.7578, 0.2527], ["O", 0.0798, 0.2595, 0.1196], ["O", 0.0592, 0.5742, 0.7849], ["O", 0.0417, 0.2741, 0.3495], ["O", 0.7741, 0.2381, 0.6065], ["Zr", 0.8647, 0.0406, 0.1895], ["O", 0.2415, 0.0664, 0.1282], ["Zr", 0.7899, 0.8986, 0.4868], ["O", 0.0902, 0.7179, 0.4786], ["Zr", 0.9994, 0.4003, 0.1995], ["O", 0.7641, 0.9916, 0.3372], ["O", 0.7114, 0.9716, 0.1006], ["O", 0.0562, 0.4832, 0.5726], ["Zr", 0.2962, 0.1498, 0.6344], ["Sr", 0.0402, 0.9154, 0.8667], ["O", 0.5146, 0.7634, 0.0978], ["O", 0.3164, 0.4357, 0.4482], ["Zr", 0.4252, 0.3886, 0.144], ["Zr", 0.5375, 0.273, 0.896], ["O", 0.7904, 0.9139, 0.8643], ["Zr", 0.1135, 0.4044, 0.7294], ["Zr", 0.7424, 0.0772, 0.9185], ["O", 0.8526, 0.7203, 0.6727], ["Zr", 0.1329, 0.9114, 0.1773], ["O", 0.7934, 0.5366, 0.8417], ["O", 0.1072, 0.3933, 0.9141], ["Zr", 0.4124, 0.2781, 0.3964], ["Zr", 0.9289, 0.7269, 0.128], ["O", 0.1329, 0.1224, 0.9011], ["O", 0.0998, 0.489, 0.3172], ["O", 0.5901, 0.4021, 0.0519], ["O", 0.8614, 0.1539, 0.05], ["Zr", 0.3653, 0.8336, 0.0248], ["Zr", 0.7869, 0.7438, 0.8565], ["O", 0.1429, 0.267, 0.6237], ["Zr", 0.6803, 0.6404, 0.6169], ["O", 0.7615, 0.4855, 0.5914], ["O", 0.949, 0.7104, 0.9348], ["Zr", 0.7719, 0.3682, 0.7307], ["O", 0.9045, 0.112, 0.8374], ["Sr", 0.5592, 0.6014, 0.9621], ["O", 0.3906, 0.2647, 0.0163], ["Zr", 0.0182, 0.6622, 0.6299], ["Sr", 0.4562, 0.8648, 0.7282], ["O", 0.7401, 0.718, 0.0328], ["Sr", 0.7346, 0.3499, 0.4124], ["Zr", 0.5986, 0.1475, 0.622], ["Zr", 0.1728, 0.1682, 0.2694], ["O", 0.321, 0.8357, 0.4886], ["O", 0.6272, 0.7214, 0.7721], ["O", 0.0273, 0.0542, 0.2434], ["O", 0.0729, 0.7557, 0.2294], ["Zr", 0.1492, 0.3805, 0.4523], ["O", 0.1859, 0.8509, 0.0149], ["O", 0.6046, 0.1047, 0.804], ["Zr", 0.3714, 0.9313, 0.3514], ["O", 0.1071, 0.8009, 0.6896], ["O", 0.3608, 0.5413, 0.1104], ["O", 0.5291, 0.3641, 0.2904], ["O", 0.9603, 0.9375, 0.5194], ["Sr", 0.9622, 0.1318, 0.6299], ["O", 0.3113, 0.8349, 0.2159], ["O", 0.5908, 0.3198, 0.7167], ["O", 0.9435, 0.3374, 0.7782], ["O", 0.249, 0.2022, 0.4422], ["O", 0.7455, 0.1898, 0.2376], ["O", 0.177, 0.0215, 0.6411], ["O", 0.2981, 0.3044, 0.2449], ["Zr", 0.4383, 0.433, 0.6746], ["O", 0.4426, 0.046, 0.6023], ["O", 0.3837, 0.7282, 0.8906], ["O", 0.4635, 0.4408, 0.8528], ["O", 0.827, 0.403, 0.232], ["O", 0.55, 0.9128, 0.2952]]}, "structure_after_r2scan": {"lattice_angstrom": [[11.241, 0.279, -0.194], [0.279, 11.489, 0.047], [-0.194, 0.047, 10.891]], "sites_fractional": [["O", 0.6676, 0.7628, 0.4695], ["Zr", 0.1545, 0.8716, 0.5389], ["Sr", 0.2281, 0.6198, 0.9121], ["O", 0.7139, 0.002, 0.5879], ["Zr", 0.5982, 0.0913, 0.2431], ["Zr", 0.6737, 0.8194, 0.1877], ["O", 0.9898, 0.5568, 0.1016], ["O", 0.2659, 0.4855, 0.7221], ["Zr", 0.7356, 0.3052, 0.0959], ["O", 0.4172, 0.1122, 0.2895], ["O", 0.9657, 0.9082, 0.0948], ["O", 0.4334, 0.2618, 0.5797], ["O", 0.8903, 0.3732, 0.0222], ["O", 0.7179, 0.2811, 0.8975], ["Zr", 0.9454, 0.516, 0.9239], ["Zr", 0.2997, 0.1225, 0.9669], ["O", 0.6043, 0.1701, 0.0599], ["O", 0.5109, 0.5715, 0.5964], ["O", 0.2107, 0.9817, 0.375], ["Sr", 0.2589, 0.6344, 0.3253], ["O", 0.3667, 0.1849, 0.7968], ["Zr", 0.9918, 0.2314, 0.9424], ["O", 0.5905, 0.1821, 0.4189], ["O", 0.407, 0.978, 0.9515], ["O", 0.8256, 0.7471, 0.2632], ["O", 0.0743, 0.2526, 0.1223], ["O", 0.0443, 0.5665, 0.7812], ["O", 0.0379, 0.2778, 0.3549], ["O", 0.7697, 0.2396, 0.6012], ["Zr", 0.8698, 0.038, 0.1987], ["O", 0.2331, 0.059, 0.1274], ["Zr", 0.7967, 0.8851, 0.4946], ["O", 0.1096, 0.7109, 0.4795], ["Zr", 0.9936, 0.3978, 0.2027], ["O", 0.7643, 0.9713, 0.3306], ["O", 0.7123, 0.9722, 0.0982], ["O", 0.0508, 0.4786, 0.5704], ["Zr", 0.2958, 0.143, 0.6295], ["Sr", 0.0443, 0.9199, 0.8663], ["O", 0.5316, 0.7434, 0.1193], ["O", 0.3217, 0.4339, 0.4728], ["Zr", 0.4072, 0.3999, 0.1379], ["Zr", 0.5264, 0.2781, 0.8904], ["O", 0.7984, 0.9178, 0.8535], ["Zr", 0.1185, 0.4013, 0.7397], ["Zr", 0.7437, 0.0751, 0.9163], ["O", 0.8482, 0.7303, 0.6426], ["Zr", 0.145, 0.9061, 0.1898], ["O", 0.7802, 0.5405, 0.838], ["O", 0.1017, 0.3947, 0.9251], ["Zr", 0.4151, 0.2691, 0.3907], ["Zr", 0.9403, 0.7289, 0.1286], ["O", 0.135, 0.1294, 0.8935], ["O", 0.103, 0.4896, 0.3148], ["O", 0.5794, 0.4007, 0.0553], ["O", 0.8607, 0.1515, 0.0515], ["Zr", 0.3814, 0.8317, 0.0467], ["Zr", 0.7886, 0.752, 0.8512], ["O", 0.1446, 0.2609, 0.6322], ["Zr", 0.6687, 0.6462, 0.6014], ["O", 0.7552, 0.4893, 0.5833], ["O", 0.956, 0.7092, 0.929], ["Zr", 0.7628, 0.3737, 0.7282], ["O", 0.902, 0.1113, 0.8314], ["Sr", 0.5653, 0.5982, 0.9536], ["O", 0.3817, 0.2672, 0.0155], ["Zr", 0.019, 0.6573, 0.6194], ["Sr", 0.4444, 0.868, 0.7274], ["O", 0.7491, 0.7332, 0.0298], ["Sr", 0.7187, 0.355, 0.4078], ["Zr", 0.6057, 0.1513, 0.6088], ["Zr", 0.1731, 0.1654, 0.2692], ["O", 0.3367, 0.826, 0.5117], ["O", 0.6274, 0.7331, 0.7595], ["O", 0.033, 0.0505, 0.2609], ["O", 0.0888, 0.7501, 0.2319], ["Zr", 0.1507, 0.3818, 0.4525], ["O", 0.1983, 0.8371, 0.0194], ["O", 0.6027, 0.1087, 0.7979], ["Zr", 0.3905, 0.939, 0.3831], ["O", 0.1143, 0.7821, 0.7027], ["O", 0.3376, 0.5541, 0.1089], ["O", 0.5117, 0.3805, 0.2946], ["O", 0.9707, 0.9305, 0.5242], ["Sr", 0.9613, 0.1341, 0.6162], ["O", 0.3231, 0.8358, 0.2353], ["O", 0.588, 0.328, 0.7046], ["O", 0.9387, 0.3393, 0.7778], ["O", 0.2495, 0.2039, 0.4437], ["O", 0.7526, 0.1867, 0.2478], ["O", 0.1984, 0.0043, 0.6593], ["O", 0.286, 0.3148, 0.2458], ["Zr", 0.4253, 0.4379, 0.6528], ["O", 0.4395, 0.0358, 0.5606], ["O", 0.3961, 0.7355, 0.8975], ["O", 0.4598, 0.4393, 0.8449], ["O", 0.819, 0.4056, 0.2333], ["O", 0.5456, 0.9253, 0.2793]]}, "run_times": ["r²SCAN and HSE06 on the channel's crystal in our DFT code (4 atoms): 11 s on 16 vCPUs (Intel Xeon).", "melt, quench and vibrations of the glass with PET-MAD, 6 runs (98 atoms): 1,783 to 4,442 s each on 4 vCPUs (AMD EPYC).", "r²SCAN relaxation of the glass in our DFT code, 6 runs (98 atoms): 86 to 854 s each on 16 vCPUs (AMD EPYC).", "levels of the glass in our DFT code, once with HSE06 and twice with dielectric-dependent PBE0, 6 runs (98 atoms): 192 to 297 s each on 16 vCPUs (AMD EPYC, Intel Xeon).", "melt and quench of the insulator on the channel with PET-MAD, 10 runs (275 atoms): 1,484 to 3,300 s each on 16 vCPUs (AMD EPYC).", "r²SCAN relaxation of the stack in our DFT code, 10 runs (365 atoms): 308 to 702 s each on 16 vCPUs (AMD EPYC, Intel Xeon)."]}